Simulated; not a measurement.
{"series": "a molecule that takes the H off one passivated site (at H122, a dangling bond on In, backed by two P and one O) in a stack of Al₂O₃ on In-terminated InP(001), by the molecule", "what_changes": "the molecule", "about": "These values are gathered from the members' own records, and the series may have further members that aren't given here. A pair of members is compared in the methods that have both. The methods disagree on it if two put it in opposite orders, each by more than any stated margin, and it's otherwise too close to tell if one is within that margin. Signs are counted likewise. A percentage is null where the mean size is within the margin. Agreement between methods doesn't show that they're right.", "quantities": [{"quantity": "the barrier from the start, in eV", "methods_and_checks": ["Plane-wave PAW DFT, with waves that fade out about a cutoff of 510 eV and end at 561, the one k-point (¼, ¼, ¼) and 0.01 eV of Gaussian smearing. A learned potential proposed each route, and r²SCAN and HSE06 each relaxed its ends and its elastic band, unless a member's note says otherwise. The other hybrids are single points on HSE06's path, and the other functionals on r²SCAN's. Each member has its own lowest route, so the partner atoms can differ, as well as what the series changes. A route has a start and an end. Each is this route's own local minimum, with the reactants or the products side by side, and their lowest form can lie well under it. Against 10 measured activation energies of H₂'s reaction with dangling bonds and of the H's loss, with zero-point terms, HSE06 was 0.35 eV off on average (16% of their size). That missed our marks, but beat predicting no change between like cases. The others' mean misses were: HISS 0.36 eV (17%), r²SCAN 0.39 eV (18%). At the Si and Ge of a channel, its barriers counted from H₂ in the gas were on average 0.33 eV too low (21%), and its energies to free an H atom 0.48 eV too high (18%). Some of the measured barriers count from H₂ dissolved in the oxide, which could move that first error by 0.1 eV (6%) either way. Those are all in Si, SiGe, SiC or SiO₂, and no other material's, passivant's or step's energy was checked. On Al₂O₃ on In-terminated InP(001): The disorder of so small a cell leaves a built-in field of about 0.5 V/nm in the film, in HSE06, which shifts its levels with depth."], "members": [{"member": "H₂", "note": "In r²SCAN another route's end, with the products placed otherwise, lies 0.06 eV under this one's, so the barrier from there is that much higher.", "HSE06": 0.69, "HISS": 0.77, "r²SCAN": 0.63, "r²SCAN+rVV10": 0.64, "RPBE": 0.64}, {"member": "H₂O", "note": "In HSE06 and r²SCAN the program warned that an end may lie above its minimum, which would make the barrier from it too low. In r²SCAN the path dips at least 0.07 eV under its start on that side of the top, so the barrier from that dip is higher. The two paths differ in whether In3–O118 changes, so some of the functionals' spread may come from that.", "HSE06": 0.87, "HISS": 0.95, "r²SCAN": 0.79, "r²SCAN+rVV10": 0.81, "RPBE": 0.72}], "agreement": {"margin": 0.05, "all methods": {"on_each_member's_sign": {"agree": 2, "disagree": 0}, "on_each_pair's_order": {"agree": 1, "disagree": 0}}, "HISS against HSE06": {"on_each_member's_sign": {"agree": 2, "disagree": 0}, "on_each_pair's_order": {"agree": 1, "disagree": 0}, "mean_difference": 0.08, "mean_absolute_difference_as_percent_of_the_mean_size": 10.3, "mean_absolute_difference_in_changes_between_members_as_percent_of_their_mean_size": 0.0}, "r²SCAN against HSE06": {"on_each_member's_sign": {"agree": 2, "disagree": 0}, "on_each_pair's_order": {"agree": 1, "disagree": 0}, "mean_difference": -0.07, "mean_absolute_difference_as_percent_of_the_mean_size": 9.0, "mean_absolute_difference_in_changes_between_members_as_percent_of_their_mean_size": 11.1}, "r²SCAN+rVV10 against HSE06": {"on_each_member's_sign": {"agree": 2, "disagree": 0}, "on_each_pair's_order": {"agree": 1, "disagree": 0}, "mean_difference": -0.055, "mean_absolute_difference_as_percent_of_the_mean_size": 7.1, "mean_absolute_difference_in_changes_between_members_as_percent_of_their_mean_size": 5.6}, "RPBE against HSE06": {"on_each_member's_sign": {"agree": 2, "disagree": 0}, "on_each_pair's_order": {"agree": 1, "disagree": 0}, "mean_difference": -0.1, "mean_absolute_difference_as_percent_of_the_mean_size": 12.8, "mean_absolute_difference_in_changes_between_members_as_percent_of_their_mean_size": 55.6}}}, {"quantity": "the reverse barrier, in eV", "methods_and_checks": ["Plane-wave PAW DFT, with waves that fade out about a cutoff of 510 eV and end at 561, the one k-point (¼, ¼, ¼) and 0.01 eV of Gaussian smearing. A learned potential proposed each route, and r²SCAN and HSE06 each relaxed its ends and its elastic band, unless a member's note says otherwise. The other hybrids are single points on HSE06's path, and the other functionals on r²SCAN's. Each member has its own lowest route, so the partner atoms can differ, as well as what the series changes. A route has a start and an end. Each is this route's own local minimum, with the reactants or the products side by side, and their lowest form can lie well under it. Against 10 measured activation energies of H₂'s reaction with dangling bonds and of the H's loss, with zero-point terms, HSE06 was 0.35 eV off on average (16% of their size). That missed our marks, but beat predicting no change between like cases. The others' mean misses were: HISS 0.36 eV (17%), r²SCAN 0.39 eV (18%). At the Si and Ge of a channel, its barriers counted from H₂ in the gas were on average 0.33 eV too low (21%), and its energies to free an H atom 0.48 eV too high (18%). Some of the measured barriers count from H₂ dissolved in the oxide, which could move that first error by 0.1 eV (6%) either way. Those are all in Si, SiGe, SiC or SiO₂, and no other material's, passivant's or step's energy was checked. On Al₂O₃ on In-terminated InP(001): The disorder of so small a cell leaves a built-in field of about 0.5 V/nm in the film, in HSE06, which shifts its levels with depth."], "members": [{"member": "H₂", "note": "In r²SCAN another route's end, with the products placed otherwise, lies 0.06 eV under this one's, so the barrier from there is that much higher.", "HSE06": 0.48, "HISS": 0.57, "r²SCAN": 0.41, "r²SCAN+rVV10": 0.41, "RPBE": 0.37}, {"member": "H₂O", "note": "In HSE06 and r²SCAN the program warned that an end may lie above its minimum, which would make the barrier from it too low. In r²SCAN the path dips at least 0.07 eV under its start on that side of the top, so the barrier from that dip is higher. The two paths differ in whether In3–O118 changes, so some of the functionals' spread may come from that.", "HSE06": 1.18, "HISS": 1.25, "r²SCAN": 1.23, "r²SCAN+rVV10": 1.23, "RPBE": 1.3}], "agreement": {"margin": 0.05, "all methods": {"on_each_member's_sign": {"agree": 2, "disagree": 0}, "on_each_pair's_order": {"agree": 1, "disagree": 0}}, "HISS against HSE06": {"on_each_member's_sign": {"agree": 2, "disagree": 0}, "on_each_pair's_order": {"agree": 1, "disagree": 0}, "mean_difference": 0.08, "mean_absolute_difference_as_percent_of_the_mean_size": 9.6, "mean_absolute_difference_in_changes_between_members_as_percent_of_their_mean_size": 2.9}, "r²SCAN against HSE06": {"on_each_member's_sign": {"agree": 2, "disagree": 0}, "on_each_pair's_order": {"agree": 1, "disagree": 0}, "mean_difference": -0.01, "mean_absolute_difference_as_percent_of_the_mean_size": 7.2, "mean_absolute_difference_in_changes_between_members_as_percent_of_their_mean_size": 17.1}, "r²SCAN+rVV10 against HSE06": {"on_each_member's_sign": {"agree": 2, "disagree": 0}, "on_each_pair's_order": {"agree": 1, "disagree": 0}, "mean_difference": -0.01, "mean_absolute_difference_as_percent_of_the_mean_size": 7.2, "mean_absolute_difference_in_changes_between_members_as_percent_of_their_mean_size": 17.1}, "RPBE against HSE06": {"on_each_member's_sign": {"agree": 2, "disagree": 0}, "on_each_pair's_order": {"agree": 1, "disagree": 0}, "mean_difference": 0.005, "mean_absolute_difference_as_percent_of_the_mean_size": 13.9, "mean_absolute_difference_in_changes_between_members_as_percent_of_their_mean_size": 32.9}}}, {"quantity": "the reaction energy, in eV", "methods_and_checks": ["Plane-wave PAW DFT, with waves that fade out about a cutoff of 510 eV and end at 561, the one k-point (¼, ¼, ¼) and 0.01 eV of Gaussian smearing. A learned potential proposed each route, and r²SCAN and HSE06 each relaxed its ends and its elastic band, unless a member's note says otherwise. The other hybrids are single points on HSE06's path, and the other functionals on r²SCAN's. Each member has its own lowest route, so the partner atoms can differ, as well as what the series changes. A route has a start and an end. Each is this route's own local minimum, with the reactants or the products side by side, and their lowest form can lie well under it. Against 10 measured activation energies of H₂'s reaction with dangling bonds and of the H's loss, with zero-point terms, HSE06 was 0.35 eV off on average (16% of their size). That missed our marks, but beat predicting no change between like cases. The others' mean misses were: HISS 0.36 eV (17%), r²SCAN 0.39 eV (18%). At the Si and Ge of a channel, its barriers counted from H₂ in the gas were on average 0.33 eV too low (21%), and its energies to free an H atom 0.48 eV too high (18%). Some of the measured barriers count from H₂ dissolved in the oxide, which could move that first error by 0.1 eV (6%) either way. Those are all in Si, SiGe, SiC or SiO₂, and no other material's, passivant's or step's energy was checked. On Al₂O₃ on In-terminated InP(001): The disorder of so small a cell leaves a built-in field of about 0.5 V/nm in the film, in HSE06, which shifts its levels with depth."], "members": [{"member": "H₂", "note": "In r²SCAN another route's end, with the products placed otherwise, lies 0.06 eV under this one's, so the barrier from there is that much higher.", "HSE06": 0.21, "HISS": 0.2, "r²SCAN": 0.23, "r²SCAN+rVV10": 0.23, "RPBE": 0.27}, {"member": "H₂O", "note": "In HSE06 and r²SCAN the program warned that an end may lie above its minimum, which would make the barrier from it too low. In r²SCAN the path dips at least 0.07 eV under its start on that side of the top, so the barrier from that dip is higher. The two paths differ in whether In3–O118 changes, so some of the functionals' spread may come from that.", "HSE06": -0.31, "HISS": -0.3, "r²SCAN": -0.44, "r²SCAN+rVV10": -0.43, "RPBE": -0.58}], "agreement": {"margin": 0.05, "all methods": {"on_each_member's_sign": {"agree": 2, "disagree": 0}, "on_each_pair's_order": {"agree": 1, "disagree": 0}}, "HISS against HSE06": {"on_each_member's_sign": {"agree": 2, "disagree": 0}, "on_each_pair's_order": {"agree": 1, "disagree": 0}, "mean_difference": 0.0, "mean_absolute_difference_as_percent_of_the_mean_size": 3.8, "mean_absolute_difference_in_changes_between_members_as_percent_of_their_mean_size": 3.8}, "r²SCAN against HSE06": {"on_each_member's_sign": {"agree": 2, "disagree": 0}, "on_each_pair's_order": {"agree": 1, "disagree": 0}, "mean_difference": -0.055, "mean_absolute_difference_as_percent_of_the_mean_size": 28.8, "mean_absolute_difference_in_changes_between_members_as_percent_of_their_mean_size": 28.8}, "r²SCAN+rVV10 against HSE06": {"on_each_member's_sign": {"agree": 2, "disagree": 0}, "on_each_pair's_order": {"agree": 1, "disagree": 0}, "mean_difference": -0.05, "mean_absolute_difference_as_percent_of_the_mean_size": 26.9, "mean_absolute_difference_in_changes_between_members_as_percent_of_their_mean_size": 26.9}, "RPBE against HSE06": {"on_each_member's_sign": {"agree": 2, "disagree": 0}, "on_each_pair's_order": {"agree": 1, "disagree": 0}, "mean_difference": -0.105, "mean_absolute_difference_as_percent_of_the_mean_size": 63.5, "mean_absolute_difference_in_changes_between_members_as_percent_of_their_mean_size": 63.5}}}, {"quantity": "the top's height over the separated reactants, with the site neutral, any molecule in the gas and any carrier at the band edge of InP, in eV", "methods_and_checks": ["Plane-wave PAW DFT, with waves that fade out about a cutoff of 510 eV and end at 561, the one k-point (¼, ¼, ¼) and 0.01 eV of Gaussian smearing. A learned potential proposed each route, and r²SCAN and HSE06 each relaxed its ends and its elastic band, unless a member's note says otherwise. The other hybrids are single points on HSE06's path, and the other functionals on r²SCAN's. Each member has its own lowest route, so the partner atoms can differ, as well as what the series changes. A route has a start and an end. Each is this route's own local minimum, with the reactants or the products side by side, and their lowest form can lie well under it. Against 10 measured activation energies of H₂'s reaction with dangling bonds and of the H's loss, with zero-point terms, HSE06 was 0.35 eV off on average (16% of their size). That missed our marks, but beat predicting no change between like cases. The others' mean misses were: HISS 0.36 eV (17%), r²SCAN 0.39 eV (18%). At the Si and Ge of a channel, its barriers counted from H₂ in the gas were on average 0.33 eV too low (21%), and its energies to free an H atom 0.48 eV too high (18%). Some of the measured barriers count from H₂ dissolved in the oxide, which could move that first error by 0.1 eV (6%) either way. Those are all in Si, SiGe, SiC or SiO₂, and no other material's, passivant's or step's energy was checked. On Al₂O₃ on In-terminated InP(001): The disorder of so small a cell leaves a built-in field of about 0.5 V/nm in the film, in HSE06, which shifts its levels with depth."], "members": [{"member": "H₂", "note": "In r²SCAN another route's end, with the products placed otherwise, lies 0.06 eV under this one's, so the barrier from there is that much higher.", "HSE06": 0.84, "HISS": 0.89, "r²SCAN": 0.71, "r²SCAN+rVV10": 0.61, "RPBE": 1.03}, {"member": "H₂O", "note": "In HSE06 and r²SCAN the program warned that an end may lie above its minimum, which would make the barrier from it too low. In r²SCAN the path dips at least 0.07 eV under its start on that side of the top, so the barrier from that dip is higher. The two paths differ in whether In3–O118 changes, so some of the functionals' spread may come from that.", "HSE06": 0.58, "HISS": 0.58, "r²SCAN": 0.24, "r²SCAN+rVV10": 0.02, "RPBE": 0.93}], "agreement": {"margin": 0.05, "all methods": {"on_each_member's_sign": {"agree": 1, "disagree": 0, "too_close_to_tell": 1}, "on_each_pair's_order": {"agree": 1, "disagree": 0}}, "HISS against HSE06": {"on_each_member's_sign": {"agree": 2, "disagree": 0}, "on_each_pair's_order": {"agree": 1, "disagree": 0}, "mean_difference": 0.025, "mean_absolute_difference_as_percent_of_the_mean_size": 3.5, "mean_absolute_difference_in_changes_between_members_as_percent_of_their_mean_size": 19.2}, "r²SCAN against HSE06": {"on_each_member's_sign": {"agree": 2, "disagree": 0}, "on_each_pair's_order": {"agree": 1, "disagree": 0}, "mean_difference": -0.235, "mean_absolute_difference_as_percent_of_the_mean_size": 33.1, "mean_absolute_difference_in_changes_between_members_as_percent_of_their_mean_size": 80.8}, "r²SCAN+rVV10 against HSE06": {"on_each_member's_sign": {"agree": 1, "disagree": 0, "too_close_to_tell": 1}, "on_each_pair's_order": {"agree": 1, "disagree": 0}, "mean_difference": -0.395, "mean_absolute_difference_as_percent_of_the_mean_size": 55.6, "mean_absolute_difference_in_changes_between_members_as_percent_of_their_mean_size": 126.9}, "RPBE against HSE06": {"on_each_member's_sign": {"agree": 2, "disagree": 0}, "on_each_pair's_order": {"agree": 1, "disagree": 0}, "mean_difference": 0.27, "mean_absolute_difference_as_percent_of_the_mean_size": 38.0, "mean_absolute_difference_in_changes_between_members_as_percent_of_their_mean_size": 61.5}}}]}